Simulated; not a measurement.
{"formula": "KInCr2O8", "space_group": "R-3", "property": "relaxed structure and formation energy", "method": {"name": "r²SCAN", "program": "dft", "known_error": "On oxides and halides in our tests, it missed measured formation enthalpies by 0.07 eV per atom and volumes by 1% on average. Its competing phases and elements may have used any of our builds. Put on one zero, their energies agreed within 0.13 meV per atom in nine of ten, but about one magnetic run in fifty ended in another state."}, "notes": ["A learned potential took the relaxation's first steps, and DFT finished it. No distortion of lower symmetry was looked for, except any that an order of spins or orbitals brings, so the crystal may be unstable against one.", "The hull is built from a list of measured and predicted phases of these elements, in the same method. Most of those were relaxed by a learned potential and then loosely by DFT, which in a few left the potential's cell as it was.", "In our tests the cohesive energies of 22 transition metals missed by 0.4 eV per atom on average, and a compound carries its elements' errors in proportion.", "A label such as O1 counts that element's sites, in the structure's order.", "Our list of phases has no other structure of this formula, so none was compared.", "In a chromate or an alkali metal's vanadate, the gap in r²SCAN can be too wide, as four were by 15 to 23% in our tests."], "values": {"formation_energy_eV_per_atom": -1.926, "energy_above_hull_meV_per_atom": 0, "cohesive_energy_eV_per_atom": 4.67, "band_gap_eV": 2.94, "gap_is_direct": false, "least_direct_gap_eV": 2.99, "density_g_per_cm3": 3.73, "volume_Å3_per_atom": 14.32, "magnetic_order": "none", "dimensions_of_bonding": 3, "is_polar": false, "nearest_neighbours_Å": {"Cr–O": 1.6, "In–O": 2.15, "K–O": 3.01}, "neighbours": {"K": "12 O (6 at 3.01 and 6 at 3.08 Å) [KO₁₂ cuboctahedron]", "In": "6 O at 2.15 Å [InO₆ octahedron]", "Cr": "4 O (1 at 1.60 and 3 at 1.66 Å) [CrO₄ tetrahedron]", "O1": "1 Cr at 1.60 Å and 3 K at 3.01 Å", "O2": "1 Cr at 1.66 Å, 1 In at 2.15 Å (Cr–O–In 132°) and 1 K at 3.08 Å"}, "shortest_distances_of_other_pairs_Å": {"In–Cr": 3.48, "K–Cr": 3.56}, "lowest_mixture_of_other_formulas": [{"formula": "KCr3O8", "space_group": "C2/m", "share_of_atoms": 0.5, "formation_energy_eV_per_atom": -2.062, "structure_is_from": "the Materials Project"}, {"formula": "K2Cr2O7", "space_group": "C2/c", "share_of_atoms": 0.229, "formation_energy_eV_per_atom": -2.031, "structure_is_from": "the Materials Project"}, {"formula": "In2O3", "space_group": "Ia-3", "share_of_atoms": 0.208, "formation_energy_eV_per_atom": -1.851, "structure_is_from": "the Materials Project"}, {"formula": "O2", "space_group": "C2/m", "share_of_atoms": 0.062, "formation_energy_eV_per_atom": -0.028, "structure_is_from": "the Materials Project"}], "energy_above_that_mixture_meV_per_atom": -42}, "structure": {"cell": {"a": 5.174, "c": 22.244}, "sites": [["K", "3a", 0, 0, 0], ["In", "3b", 0, 0, 0.5], ["Cr", "6c", 0, 0, 0.2467], ["O", "6c", 0, 0, 0.3185], ["O", "18f", 0.0202, 0.3728, 0.89]], "relaxed_in": "r²SCAN", "before_relaxation": {"source": "a calculated one from the Alexandria database", "space_group": "R-3", "cell": {"a": 5.284, "c": 23.56}, "sites": [["K", "3a", 0, 0, 0], ["In", "3b", 0, 0, 0.5], ["Cr", "6c", 0, 0, 0.2436], ["O", "6c", 0, 0, 0.3127], ["O", "18f", 0.018, 0.38, 0.8881]]}}, "notes_on_the_results": {"notes": ["Through its 6 O, In shares corners with 6 Cr. Through its 4 O, Cr shares corners with 3 In. That count leaves out K.", "The formation energy is relative to bcc K, tetragonal In, antiferromagnetic bcc Cr and O₂ molecules.", "The relaxed crystal is itself among the listed phases, one from Alexandria.", "No moments survive from a start with parallel spins.", "The band gap is indirect, from the zone-boundary point k = (0, 0, 1.5) to a point near k = (0.67, −0.34, 0.05). The least direct gap lies at a point near k = (0.66, −0.35, 0.43). Here k is in the reciprocal axes of the conventional cell."]}, "run_times": {"relaxation_and_ground_state": ["The learned potential PET-OMat, first guess at the structure, which DFT may not use (12 atoms): 8 s on 4 vCPUs (Intel Xeon).", "r²SCAN single point, 2 runs (12 atoms): 10 s (196 k-points) and 11 s (49 k-points, spin-polarised) on 4 vCPUs (Intel Xeon).", "r²SCAN relaxation (12 atoms, 49 k-points, 8 steps): 13 s on 4 vCPUs (Intel Xeon).", "r²SCAN single point with band energies, 3 runs (12 atoms, 49 k-points): from 7 s (bands at 15 k-points) to 11 s (bands at 40 k-points) on 4 vCPUs (Intel Xeon), summing to 29 s.", "Together these used 4.7 vCPU-minutes."]}}